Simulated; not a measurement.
{"series": "β-Hydride elimination from NEtMe in M(NEtMe), in the gas", "what_changes": "the central atom, M", "about": "These values are gathered from the members' own records, and the series may have further members that aren't given here. A pair of members is compared in the methods that have both. The methods disagree on it if two put it in opposite orders, each by more than any stated margin, and it's otherwise too close to tell if one is within that margin. Signs are counted likewise. A percentage is null where the mean size is within the margin. Agreement between methods doesn't show that they're right.", "quantities": [{"quantity": "the reaction's enthalpy at 298 K, in kJ/mol", "methods_and_checks": ["Single points, in Gaussian bases, on PBE0-D3(BJ) structures, with shared vibrational and spin–orbit terms. CCSD(T) is in a triple-zeta basis, with MP2's correction to quadruple zeta. A member may never have been made. The check that follows covers only the members that are marked as within it. On 16 measured enthalpies of reductive elimination (of H2, CH4, SiH4 or a halogen, mostly from groups 13 and 14), ωB97M-V is off by a mean of 11 kJ/mol (3.7%), and passes the marks that were set beforehand."], "members": [{"member": "Li(NEtMe)", "ωB97M-V": 128.6, "PBE0-D3(BJ)": 144.4, "r²SCAN-D4": 137.0, "ωB97M(2)": 132.2, "CCSD(T)": 135.8}, {"member": "Cu(NEtMe)", "ωB97M-V": 42.5, "PBE0-D3(BJ)": 55.4, "r²SCAN-D4": 59.3, "ωB97M(2)": 56.6, "CCSD(T)": 59.9}, {"member": "Ag(NEtMe)", "ωB97M-V": 16.3, "PBE0-D3(BJ)": 28.3, "r²SCAN-D4": 28.7, "ωB97M(2)": 25.1, "CCSD(T)": 26.7}, {"member": "Ga(NEtMe)", "ωB97M-V": 152.1, "PBE0-D3(BJ)": 165.0, "r²SCAN-D4": 165.1, "ωB97M(2)": 159.8, "CCSD(T)": 157.7}, {"member": "In(NEtMe)", "ωB97M-V": 123.1, "PBE0-D3(BJ)": 135.9, "r²SCAN-D4": 135.7, "ωB97M(2)": 132.2, "CCSD(T)": 129.5}], "agreement": {"margin": 4.0, "all methods": {"on_each_member's_sign": {"agree": 5, "disagree": 0}, "on_each_pair's_order": {"agree": 9, "disagree": 0, "too_close_to_tell": 1}}, "PBE0-D3(BJ) against ωB97M-V": {"on_each_member's_sign": {"agree": 5, "disagree": 0}, "on_each_pair's_order": {"agree": 10, "disagree": 0}, "mean_difference": 13.3, "mean_absolute_difference_as_percent_of_the_mean_size": 14.4, "mean_absolute_difference_in_changes_between_members_as_percent_of_their_mean_size": 2.2}, "r²SCAN-D4 against ωB97M-V": {"on_each_member's_sign": {"agree": 5, "disagree": 0}, "on_each_pair's_order": {"agree": 9, "disagree": 0, "too_close_to_tell": 1}, "mean_difference": 12.6, "mean_absolute_difference_as_percent_of_the_mean_size": 13.7, "mean_absolute_difference_in_changes_between_members_as_percent_of_their_mean_size": 4.9}, "ωB97M(2) against ωB97M-V": {"on_each_member's_sign": {"agree": 5, "disagree": 0}, "on_each_pair's_order": {"agree": 9, "disagree": 0, "too_close_to_tell": 1}, "mean_difference": 8.66, "mean_absolute_difference_as_percent_of_the_mean_size": 9.4, "mean_absolute_difference_in_changes_between_members_as_percent_of_their_mean_size": 6.3}, "CCSD(T) against ωB97M-V": {"on_each_member's_sign": {"agree": 5, "disagree": 0}, "on_each_pair's_order": {"agree": 10, "disagree": 0}, "mean_difference": 9.4, "mean_absolute_difference_as_percent_of_the_mean_size": 10.2, "mean_absolute_difference_in_changes_between_members_as_percent_of_their_mean_size": 7.7}}}, {"quantity": "the saddle point's enthalpy over the separate reactants at 298 K, in kJ/mol", "methods_and_checks": ["Single points, in Gaussian bases, on PBE0-D3(BJ) structures, with shared vibrational and spin–orbit terms. CCSD(T) is in a triple-zeta basis, with MP2's correction to quadruple zeta. A member may never have been made. The check that follows covers only the members that are marked as within it. A check on 9 measured activation energies (of β-hydride elimination from alkyls of B, Al and Ga, and of the decay of SiH4, Si2H6 and GeH4) missed its marks, as only 5 gave a saddle in PBE0. With ωB97M-V added for such saddles, 9 of the same cases give one, and ωB97M-V is off by a mean of 10 kJ/mol (6.3%), and most on Si2H6, whose saddle lies under its products. Its changes between like molecules are 83% off, and too few are clear for a verdict."], "members": [{"member": "Li(NEtMe)", "note": "In enthalpy the saddle lies below the separate products, so parting those takes more than this barrier.", "ωB97M-V": 80.4, "PBE0-D3(BJ)": 84.6, "r²SCAN-D4": 76.0, "ωB97M(2)": 85.0, "CCSD(T)": 86.3}, {"member": "Cu(NEtMe)", "ωB97M-V": 130.5, "PBE0-D3(BJ)": 135.2, "r²SCAN-D4": 134.3, "ωB97M(2)": 134.0, "CCSD(T)": 126.8}, {"member": "Ag(NEtMe)", "ωB97M-V": 136.5, "PBE0-D3(BJ)": 145.8, "r²SCAN-D4": 144.6, "ωB97M(2)": 144.8, "CCSD(T)": 150.1}, {"member": "Ga(NEtMe)", "note": "In enthalpy the saddle lies below the separate products, so parting those takes more than this barrier.", "ωB97M-V": 135.5, "PBE0-D3(BJ)": 132.0, "r²SCAN-D4": 120.9, "ωB97M(2)": 138.5, "CCSD(T)": 136.2}, {"member": "In(NEtMe)", "note": "In enthalpy the saddle lies below the separate products, so parting those takes more than this barrier.", "ωB97M-V": 119.2, "PBE0-D3(BJ)": 118.4, "r²SCAN-D4": 107.2, "ωB97M(2)": 122.9, "CCSD(T)": 120.4}], "agreement": {"margin": 4.0, "all methods": {"on_each_member's_sign": {"agree": 5, "disagree": 0}, "on_each_pair's_order": {"agree": 8, "disagree": 1, "too_close_to_tell": 1}}, "PBE0-D3(BJ) against ωB97M-V": {"on_each_member's_sign": {"agree": 5, "disagree": 0}, "on_each_pair's_order": {"agree": 8, "disagree": 0, "too_close_to_tell": 2}, "mean_difference": 2.78, "mean_absolute_difference_as_percent_of_the_mean_size": 3.7, "mean_absolute_difference_in_changes_between_members_as_percent_of_their_mean_size": 24.2}, "r²SCAN-D4 against ωB97M-V": {"on_each_member's_sign": {"agree": 5, "disagree": 0}, "on_each_pair's_order": {"agree": 8, "disagree": 1, "too_close_to_tell": 1}, "mean_difference": -3.82, "mean_absolute_difference_as_percent_of_the_mean_size": 7.1, "mean_absolute_difference_in_changes_between_members_as_percent_of_their_mean_size": 47.6}, "ωB97M(2) against ωB97M-V": {"on_each_member's_sign": {"agree": 5, "disagree": 0}, "on_each_pair's_order": {"agree": 9, "disagree": 0, "too_close_to_tell": 1}, "mean_difference": 4.62, "mean_absolute_difference_as_percent_of_the_mean_size": 3.8, "mean_absolute_difference_in_changes_between_members_as_percent_of_their_mean_size": 9.1}, "CCSD(T) against ωB97M-V": {"on_each_member's_sign": {"agree": 5, "disagree": 0}, "on_each_pair's_order": {"agree": 9, "disagree": 0, "too_close_to_tell": 1}, "mean_difference": 3.54, "mean_absolute_difference_as_percent_of_the_mean_size": 4.2, "mean_absolute_difference_in_changes_between_members_as_percent_of_their_mean_size": 31.0}}}]}